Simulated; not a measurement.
{"formula": "Sc6PdAl5", "space_group": "Cmmm", "property": "orbital make-up of the electronic states", "method": {"name": "r²SCAN, with Löwdin's projections of the states", "program": "our DFT code", "known_error": "In our tests on 61 crystals, our DFT code and VASP agreed within 0.05 eV on a centre and 1 point on a share nine times in ten, but another choice of orbitals often changes a share by 10 to 60% of itself, and typically moves a centre by 0.1 eV, or by 0.3 for an early metal's d and 0.7 for a metal's p."}, "notes": ["Our DFT code projects the states on free atoms' orbitals, made orthogonal by Löwdin's method, and our own script averages over energy, so counts and shares are approximate.", "A shell's centre is the mean energy of the middle 80% of its filled states, over all its element's atoms, and its marks are the means around their 10% and 90% points. Its count includes its share of the bonds, so a formally empty shell has one too.", "Energies are from the Fermi level, and states are counted down to −12 eV, or −17 for Sc 3d and Al 3p. A shell may have gaps between its marks, so its centre is a mean and needn't be a level. Weight in a distant band can pull a mark far out, and the centre too.", "Densities of states are of both spins, and are converged to about 5%, except beside narrow peaks and in dips. Those at the Fermi level are averaged over about 0.1 eV, so beside a steep edge they take in its tail.", "The rest of the states lies in shells that aren't named, such as most elements' outer s, or in no orbital, as between the atoms. Most metals' empty p shells aren't projected on, so their neighbours' counts and shares take in part of that weight.", "The d shell of Sc is wide enough to take in part of the neighbours' states, so its weight in the filled states and at the Fermi level can be too high."], "values": {"filled_shells": {"Sc 3d": {"electrons_per_atom": 1.9, "centre_eV": -1.97, "lower_mark_eV": -4.8, "upper_mark_eV": -0.3}, "Pd 4d": {"electrons_per_atom": 9.2, "centre_eV": -3.54, "lower_mark_eV": -4.1, "upper_mark_eV": -2.4}, "Al 3p": {"electrons_per_atom": 2.5, "centre_eV": -2.65, "lower_mark_eV": -5.6, "upper_mark_eV": -0.9}}, "states_at_the_fermi_level_per_eV_per_atom": 0.61, "mean_states_per_eV_per_atom_in_ranges_from_the_fermi_level": {"−1.5 to 0 eV": 0.49, "−0.3 to 0 eV": 0.53, "0 to 0.3 eV": 0.7, "0 to 1.5 eV": 1.1}, "shares_at_the_fermi_level_percent": {"Sc 3d": 64, "Al 3p": 16, "Pd 4d": 10, "the rest": 9}, "states_at_the_fermi_level_per_eV_per_atom_of_its_element": {"Sc 3d": 0.79, "Pd 4d": 0.74, "Al 3p": 0.24}}, "structure": {"cell": {"a": 4.747, "b": 14.238, "c": 6.791}, "sites": [["Sc", "4k", 0, 0, 0.2466], ["Sc", "8n", 0, 0.3358, 0.2471], ["Pd", "2b", 0.5, 0, 0], ["Al", "2c", 0.5, 0, 0.5], ["Al", "4i", 0, 0.1673, 0], ["Al", "4j", 0, 0.1693, 0.5]], "relaxed_in": "r²SCAN", "starting_structure": "a calculated one from the Alexandria database"}, "ground_state": {"method": "r²SCAN", "program": "our DFT code", "energy_above_hull_meV_per_atom": 41, "magnetic_order": "none"}, "notes_on_the_results": {"notes": ["Within 1.5 eV of the Fermi level the density of states, per eV and atom and averaged over about 0.1 eV, is highest (1.51) at +1.30 eV. Within 1.5 eV of the Fermi level it is lowest (0.37) at −0.45 eV."]}, "run_times": {"this_property": ["Our DFT code, r²SCAN single point with density of states (12 atoms, 384 k-points, 2,250-point k-mesh for the density of states): 37 s on 16 vCPUs (AMD EPYC)."]}}